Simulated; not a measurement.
{"formula": "CsNi(CN)2Br", "space_group": "I4/mmm", "property": "infrared spectrum", "method": {"name": "r²SCAN, from the harmonic vibrations at Γ and the Born charges, with those charges from Berry phases, and with the electronic permittivity in HSE06", "program": "dft", "known_error": "In our tests of r²SCAN on 200 measured infrared and Raman lines of 41 crystals, half of the frequencies were within 1.6% and nine in ten within 7%, soft ones worst, but no intensity was compared with a measurement; none of those tests was on a magnet."}, "notes": ["In our tests HSE06's electronic permittivity was 5% below the measured one in MnO, and 7 to 25% below PBEsol+U's in four oxides.", "Only a few kinds of bond are examined in naming a mode's motion, so it may also stretch others.", "The magnetic order has less symmetry than the atoms, and the modes are averaged over its domains, so any splitting that it causes is left out.", "The lines are at their harmonic, transverse frequencies. Stability away from Γ wasn't calculated. Intensities are areas, averaged over directions and for a mole of the formula as it's written. A relative one has the largest as 100, and is null where symmetry forbids the line. Brackets give the direction of the field that is absorbed. Only the main shares of the kinetic energy are given.", "The remaining notes are on the crystal's structure and ground state.", "r²SCAN can choose the wrong magnetic order, or give one to a crystal that really has none."], "caution": "Some of these results are doubtful; see the notes after them.", "values": {"infrared_active_lines": 12, "strongest_line_cm-1": 2183, "its_intensity_km_per_mol": 413, "total_intensity_km_per_mol": 769, "highest_polar_longitudinal_frequency_cm-1": 2188, "lines": [{"frequency_cm-1": 21, "symmetry": "B1g", "relative_intensity": null, "raman_active": true, "kinetic_energy": "Cs 100%"}, {"frequency_cm-1": 22, "symmetry": "A2u (∥ c)", "relative_intensity": 6, "raman_active": false, "kinetic_energy": "Cs 58%, Br 24%"}, {"frequency_cm-1": 25, "symmetry": "Eg", "relative_intensity": null, "raman_active": true, "kinetic_energy": "Cs 57%, Br 39%"}, {"frequency_cm-1": 54, "symmetry": "Eu (⊥ c)", "relative_intensity": 4, "raman_active": false, "kinetic_energy": "Cs 40%, Ni 30%, N 16%"}, {"frequency_cm-1": 68, "symmetry": "A2g", "relative_intensity": null, "raman_active": false, "kinetic_energy": "N 71%, C 29%", "motion": "shifts CN groups"}, {"frequency_cm-1": 79, "symmetry": "A2u (∥ c)", "relative_intensity": 5, "raman_active": false, "kinetic_energy": "Ni 70%, Br 18%"}, {"frequency_cm-1": 90, "symmetry": "Eg", "relative_intensity": null, "raman_active": true, "kinetic_energy": "Br 49%, Cs 43%"}, {"frequency_cm-1": 102, "symmetry": "Eu (⊥ c)", "relative_intensity": 9, "raman_active": false, "kinetic_energy": "Br 74%, Cs 19%"}, {"frequency_cm-1": 116, "symmetry": "A1g", "relative_intensity": null, "raman_active": true, "kinetic_energy": "Br 100%"}, {"frequency_cm-1": 158, "symmetry": "A2u (∥ c)", "relative_intensity": 12, "raman_active": false, "kinetic_energy": "Ni 62%, Br 30%"}, {"frequency_cm-1": 170, "symmetry": "Eg", "relative_intensity": null, "raman_active": true, "kinetic_energy": "N 55%, C 33%", "motion": "shifts CN groups"}, {"frequency_cm-1": 194, "symmetry": "B1u", "relative_intensity": null, "raman_active": false, "kinetic_energy": "N 76%, C 24%", "motion": "shifts CN groups"}, {"frequency_cm-1": 233, "symmetry": "Eu (⊥ c)", "relative_intensity": 11, "raman_active": false, "kinetic_energy": "Ni 91%"}, {"frequency_cm-1": 258, "symmetry": "A2u (∥ c)", "relative_intensity": 18, "raman_active": false, "kinetic_energy": "N 57%, Ni 28%", "motion": "shifts CN groups"}, {"frequency_cm-1": 260, "symmetry": "Eu (⊥ c)", "relative_intensity": 3, "raman_active": false, "kinetic_energy": "N 74%, Ni 15%", "motion": "shifts CN groups"}, {"frequency_cm-1": 275, "symmetry": "B1g", "relative_intensity": null, "raman_active": true, "kinetic_energy": "N 83%, C 17%", "motion": "shifts CN groups"}, {"frequency_cm-1": 361, "symmetry": "A2g", "relative_intensity": null, "raman_active": false, "kinetic_energy": "C 71%, N 29%", "motion": "turns CN groups"}, {"frequency_cm-1": 371, "symmetry": "Eg", "relative_intensity": null, "raman_active": true, "kinetic_energy": "C 63%, N 37%", "motion": "turns CN groups"}, {"frequency_cm-1": 432, "symmetry": "B1u", "relative_intensity": null, "raman_active": false, "kinetic_energy": "C 76%, N 24%", "motion": "turns CN groups"}, {"frequency_cm-1": 458, "symmetry": "Eu (⊥ c)", "relative_intensity": 15, "raman_active": false, "kinetic_energy": "C 63%, N 31%"}, {"frequency_cm-1": 466, "symmetry": "B2g", "relative_intensity": null, "raman_active": true, "kinetic_energy": "N 56%, C 44%", "motion": "shifts CN groups"}, {"frequency_cm-1": 484, "symmetry": "A2u (∥ c)", "relative_intensity": 0, "raman_active": false, "kinetic_energy": "C 68%, N 19%", "motion": "turns CN groups"}, {"frequency_cm-1": 501, "symmetry": "A1g", "relative_intensity": null, "raman_active": true, "kinetic_energy": "N 56%, C 44%", "motion": "shifts CN groups"}, {"frequency_cm-1": 524, "symmetry": "B1g", "relative_intensity": null, "raman_active": true, "kinetic_energy": "C 83%, N 17%", "motion": "turns CN groups"}, {"frequency_cm-1": 568, "symmetry": "Eu (⊥ c)", "relative_intensity": 3, "raman_active": false, "kinetic_energy": "C 43%, Ni 36%, N 21%"}, {"frequency_cm-1": 2183, "symmetry": "Eu (⊥ c)", "relative_intensity": 100, "raman_active": false, "kinetic_energy": "C 55%, N 45%", "motion": "stretches C–N"}, {"frequency_cm-1": 2192, "symmetry": "B2g", "relative_intensity": null, "raman_active": true, "kinetic_energy": "C 56%, N 44%", "motion": "stretches C–N"}, {"frequency_cm-1": 2217, "symmetry": "A1g", "relative_intensity": null, "raman_active": true, "kinetic_energy": "C 56%, N 44%", "motion": "stretches C–N"}]}, "structure": {"cell": {"a": 7.124, "c": 11.552}, "sites": [["Cs", "4d", 0, 0.5, 0.25], ["Ni", "2a", 0, 0, 0], ["Ni", "2b", 0, 0, 0.5], ["C", "8h", 0.1827, 0.1827, 0], ["N", "8h", 0.2981, 0.2981, 0], ["Br", "4e", 0, 0, 0.2734]], "relaxed_in": "r²SCAN", "starting_structure": "a calculated one from the Open Quantum Materials Database"}, "ground_state": {"method": "r²SCAN", "program": "dft", "energy_above_hull_meV_per_atom": 161, "magnetic_order": "antiferromagnetic"}, "notes_on_the_results": {"notes": ["By symmetry, the optical modes are 3A1g + 3B1g + 2B2g + 4Eg, seen in Raman spectra alone; 5A2u + 7Eu, seen in infrared spectra alone; and 2A2g + 2B1u, seen in neither.", "The Born charges, as means over directions and each element's atoms, are 1.29 for Cs, 0.92 for Ni, 0.33 for C, −0.80 for N and −1.27 for Br. A line's dipole needn't follow from the mean Born charges, since their principal values run from −0.98 to 2.62 for Ni, from −0.28 to 0.94 for C, from −1.43 to −0.46 for N and from −1.78 to −1.02 for Br.", "The polar mode at 22 cm⁻¹ is so soft that a small error in the forces would move it far.", "The remaining notes are on the crystal's structure and ground state.", "Without a U, the gap in r²SCAN of a compound with moments on an open d shell can be several times too narrow."]}, "run_times": {"this_property": ["r²SCAN finite-difference Γ-point phonons with their ground state (28 atoms, 30 k-points, spin-polarised): 12 min on 16 vCPUs (AMD EPYC).", "r²SCAN single point with Berry-phase polarisation, 25 runs (28 atoms, 4×4×4 k-mesh, spin-polarised): 30 to 65 s each on 16 vCPUs, summing to 19 min.", "HSE06 single point (28 atoms, 15 k-points, spin-polarised): 77 s on 16 vCPUs (Intel Xeon).", "HSE06 DFPT permittivity and Born charges with their ground state (28 atoms, 15 k-points, spin-polarised): 42 min on 32 vCPUs (Intel Xeon).", "Together these used 31 vCPU-hours."]}}